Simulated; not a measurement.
{"material": "amorphous Ca₀.₆Al₀.₄O₁.₂ on monolayer MoTe₂", "family": "amorphous insulators on monolayer channels", "design": {"channel": "MoTe2", "host": "Ca", "guest": "Al", "share": 0.4, "nitrogen": 0}, "what": "one periodic stack of amorphous Ca₀.₆Al₀.₄O₁.₂ and monolayer MoTe₂, with two interfaces", "formula": "Al30Ca45Mo12H8O94Te24", "method": "A stack is periodic, with one perfect trigonal prismatic sheet of 12 formula units between the two faces of a film of the insulator. The film was melted and quenched alone by the learned potential PET-MAD, with every mass set to 25 u, and four hydrogens on each face, which extra anions balance (two H₂O in an oxide). Restraints kept it within 21 Å, the anions apart, and each hydrogen on an anion near its face. That potential, with D3's dispersion, laid the sheet on the film and set the stack's height. Then r²SCAN+rVV10 relaxed its atoms for up to about eight steps at Γ, and r²SCAN at one other k-point lined up the sheet and the film's middle by the potentials at their atoms. The insulator's edges are medians over 6 cells of the glass alone, which PET-MAD quenched and r²SCAN relaxed. They are from PBE0 with 1/ε∞ of exact exchange, in one snapshot of PET-MAD's zero-point and 300 K vibrations. The sheet is cut from the 2H crystal, as r²SCAN+rVV10 relaxes that. Its edges are the free sheet's in HSE06, each moved as spin–orbit coupling moves r²SCAN's. The code is our DFT code, but for the crystal, the spin–orbit shifts and the glass's ε∞, which are VASP's.", "check_against_measurements": {"summary": "This method failed its check, against 20 barriers for holes by photoemission on MoS₂ and WS₂ of one or more layers. A change of insulator was 1.31 eV off (root mean square), where 0.5 was allowed and predicting no change gives 1.28. The values were 1.0 eV off, and the worst, one each of TiO₂ and ZnO, 2.5 eV. Three changes of channel on silica were 0.95 eV off, against 0.57. Six conduction edges by internal photoemission were from 0.4 eV too low to 1.4 eV too high. These figures are from before hydrogen was tethered to the anions in the melt. The channel's gap, which the barrier for electrons subtracts, is unchecked, as are the density, the permittivity and the bonds.", "properties": {}}, "caveats": ["The barriers rest on the dipoles of the film's faces, which the potential and the assumed amount of hydrogen set, and the standard errors leave that out. The potential feels no long-range field, and nothing keeps a film unpolarised. So a stack's barriers are for the film's middle, between faces whose own can differ by 2 eV. An insulator that is grown on a sheet may meet it quite differently, and its screening of the sheet's gap isn't included.", "A stack has a gap if r²SCAN gives it over 0.3 eV at its one k-point. The others are averaged in, and the mean is unsound if they are the majority.", "By our own rule, a cell is partly crystallised if its cations' strongest Bragg peak is over half a perfect crystal's. Glassy ones have 0.15 to 0.4 of it, and some lie between.", "The hybrid's gaps of these glasses can miss those of real films by about 2 eV either way. Silica's is 9.9 eV against a measured 8.9 (Afanas'ev and Stesmans, 2000).", "The quick quench leaves defects in some films, such as molecules of water, or silicon with under four anions."], "this_stack": {"electron_barrier_ev": 2.885, "hole_barrier_ev": 1.731, "r2scan_gap_at_one_k_point_ev": 0.817}, "mean_of_all_stacks": {"electron_barrier_ev": 2.699, "hole_barrier_ev": 1.922, "percent_with_a_gap": 100.0}, "partly_crystallised": false, "strongest_bragg_peak_of_the_cations": 0.197, "closest_pair_across_without_hydrogen": {"atoms": "Te–Ca", "angstrom": 3.22}, "hydrogens_on_no_anion": 0, "oxygens_with_two_or_more_hydrogens": 0, "quench_ps": 14.7, "structure_from_learned_potential": {"lattice_angstrom": [[12.271, 0.0, 0.0], [-6.135, 10.627, 0.0], [0.0, 0.0, 27.545]], "sites_fractional": [["Mo", 0.1706, 0.6952, 0.0587], ["Te", 0.8367, 0.3628, 0.9948], ["Te", 0.8371, 0.3628, 0.1255], ["Mo", 0.3364, 0.0289, 0.0583], ["Te", 0.0026, 0.6942, 0.9939], ["Te", 0.0052, 0.697, 0.1232], ["Mo", 0.1694, 0.1984, 0.0579], ["Te", 0.8345, 0.8629, 0.9946], ["Te", 0.8395, 0.8637, 0.1259], ["Mo", 0.3354, 0.5289, 0.0605], ["Te", 0.9999, 0.1951, 0.9938], ["Te", 0.0052, 0.1973, 0.1248], ["Mo", 0.5042, 0.8648, 0.0609], ["Te", 0.1692, 0.5271, 0.9942], ["Te", 0.1693, 0.5296, 0.1253], ["Mo", 0.5035, 0.3643, 0.0594], ["Te", 0.1694, 0.0295, 0.9931], ["Te", 0.1694, 0.0323, 0.1214], ["Mo", 0.6715, 0.6977, 0.0616], ["Te", 0.3367, 0.3648, 0.9937], ["Te", 0.3359, 0.3617, 0.1243], ["Mo", 0.8374, 0.0297, 0.0609], ["Te", 0.5035, 0.6969, 0.9973], ["Te", 0.5027, 0.6963, 0.1261], ["Mo", 0.6714, 0.1967, 0.0604], ["Te", 0.3384, 0.8623, 0.9938], ["Te", 0.3341, 0.8614, 0.1239], ["Mo", 0.8365, 0.5286, 0.0604], ["Te", 0.5049, 0.1969, 0.9949], ["Te", 0.5022, 0.1965, 0.1241], ["Mo", 0.0025, 0.8625, 0.0584], ["Te", 0.6732, 0.5338, 0.996], ["Te", 0.6694, 0.5283, 0.1256], ["Mo", 0.0028, 0.3625, 0.0599], ["Te", 0.6718, 0.0299, 0.9956], ["Te", 0.6704, 0.0302, 0.1262], ["O", 0.5761, 0.6509, 0.7886], ["O", 0.6253, 0.2186, 0.305], ["O", 0.4599, 0.8493, 0.4371], ["Ca", 0.8169, 0.9574, 0.3104], ["Ca", 0.565, 0.7459, 0.4029], ["O", 0.6015, 0.3649, 0.5188], ["O", 0.4698, 0.8848, 0.3245], ["Al", 0.1333, 0.1418, 0.4046], ["Al", 0.6393, 0.7277, 0.5323], ["Ca", 0.179, 0.042, 0.5918], ["O", 0.9098, 0.42, 0.3127], ["O", 0.4132, 0.1928, 0.5856], ["Al", 0.3484, 0.2877, 0.5659], ["O", 0.4886, 0.8003, 0.6593], ["Ca", 0.4726, 0.318, 0.6533], ["Ca", 0.3298, 0.6873, 0.4856], ["O", 0.1505, 0.6692, 0.5345], ["O", 0.8411, 0.8107, 0.8004], ["Al", 0.905, 0.5553, 0.293], ["O", 0.4507, 0.0567, 0.4151], ["Ca", 0.8699, 0.9614, 0.4487], ["O", 0.383, 0.7162, 0.8252], ["O", 0.7459, 0.9394, 0.3885], ["O", 0.4594, 0.4455, 0.5546], ["O", 0.2613, 0.2238, 0.5144], ["O", 0.7942, 0.3602, 0.747], ["O", 0.8062, 0.145, 0.3093], ["Ca", 0.6262, 0.1608, 0.6575], ["O", 0.5399, 0.39, 0.8952], ["O", 0.3712, 0.1926, 0.2658], ["O", 0.8253, 0.3154, 0.5062], ["Al", 0.2112, 0.3621, 0.7963], ["Ca", 0.6093, 0.0362, 0.2675], ["Ca", 0.6967, 0.6081, 0.3303], ["O", 0.0921, 0.9914, 0.4312], ["Al", 0.7776, 0.269, 0.3278], ["O", 0.624, 0.0352, 0.8739], ["Al", 0.8159, 0.4631, 0.6074], ["Ca", 0.3771, 0.4029, 0.4706], ["O", 0.8083, 0.292, 0.878], ["O", 0.2589, 0.3651, 0.7331], ["O", 0.8004, 0.557, 0.562], ["Ca", 0.6698, 0.5482, 0.8342], ["Al", 0.6346, 0.51, 0.5448], ["O", 0.5328, 0.4045, 0.3328], ["Ca", 0.6867, 0.8879, 0.8786], ["Ca", 0.4445, 0.548, 0.7287], ["O", 0.2304, 0.8759, 0.6064], ["O", 0.3486, 0.5457, 0.426], ["O", 0.7195, 0.9489, 0.6179], ["O", 0.1438, 0.4252, 0.5509], ["O", 0.1702, 0.9948, 0.6757], ["Ca", 0.9901, 0.5707, 0.3963], ["O", 0.1497, 0.9116, 0.2236], ["O", 0.5253, 0.0433, 0.7783], ["Ca", 0.4327, 0.5756, 0.6034], ["Al", 0.2301, 0.8342, 0.5454], ["O", 0.0262, 0.1762, 0.4357], ["O", 0.284, 0.5922, 0.7122], ["Al", 0.4544, 0.6271, 0.8311], ["O", 0.1008, 0.964, 0.8454], ["Ca", 0.077, 0.2619, 0.6034], ["Al", 0.6491, 0.3593, 0.7583], ["O", 0.7788, 0.255, 0.3913], ["Ca", 0.0449, 0.687, 0.6519], ["Al", 0.8569, 0.519, 0.7276], ["O", 0.0027, 0.6184, 0.7525], ["Ca", 0.9686, 0.0443, 0.8152], ["O", 0.8743, 0.1441, 0.5488], ["O", 0.5783, 0.3337, 0.8135], ["Al", 0.4972, 0.7692, 0.2955], ["O", 0.2359, 0.9554, 0.33], ["O", 0.5077, 0.6531, 0.3296], ["O", 0.7132, 0.8088, 0.7053], ["Al", 0.1645, 0.4317, 0.7149], ["Ca", 0.0306, 0.8484, 0.3573], ["Ca", 0.9071, 0.2027, 0.7241], ["Ca", 0.3771, 0.4396, 0.3494], ["Al", 0.7448, 0.1607, 0.5283], ["Ca", 0.5868, 0.354, 0.2645], ["O", 0.7777, 0.5441, 0.259], ["Ca", 0.9908, 0.7539, 0.8096], ["O", 0.8067, 0.1611, 0.7969], ["Ca", 0.427, 0.9124, 0.8463], ["O", 0.3786, 0.8854, 0.5207], ["Al", 0.8382, 0.9989, 0.5737], ["Al", 0.2694, 0.9309, 0.667], ["Ca", 0.9327, 0.5283, 0.5083], ["Ca", 0.947, 0.7559, 0.2343], ["O", 0.7747, 0.8786, 0.5285], ["Ca", 0.1398, 0.5341, 0.2926], ["O", 0.0722, 0.1143, 0.3452], ["O", 0.0514, 0.3452, 0.6731], ["Ca", 0.6805, 0.3072, 0.4509], ["Ca", 0.5927, 0.2221, 0.8771], ["O", 0.5407, 0.2532, 0.7175], ["Ca", 0.2153, 0.6856, 0.7722], ["Al", 0.7745, 0.645, 0.4498], ["Ca", 0.9143, 0.404, 0.815], ["O", 0.102, 0.4133, 0.7776], ["O", 0.4295, 0.0033, 0.2301], ["Al", 0.0679, 0.8568, 0.4638], ["Ca", 0.1928, 0.1543, 0.7279], ["O", 0.724, 0.6988, 0.4023], ["O", 0.8646, 0.0643, 0.879], ["O", 0.5127, 0.5106, 0.6644], ["O", 0.637, 0.8664, 0.2644], ["Ca", 0.4266, 0.1649, 0.3472], ["Al", 0.1318, 0.5477, 0.5766], ["O", 0.9881, 0.0805, 0.7326], ["O", 0.2421, 0.7855, 0.6937], ["Ca", 0.9494, 0.9364, 0.6752], ["O", 0.1533, 0.9106, 0.519], ["Al", 0.445, 0.0982, 0.742], ["Ca", 0.2624, 0.8415, 0.2706], ["O", 0.3135, 0.0914, 0.7716], ["O", 0.8134, 0.5258, 0.4462], ["O", 0.9021, 0.6405, 0.3436], ["Ca", 0.3168, 0.1069, 0.4677], ["O", 0.3543, 0.4648, 0.8243], ["Al", 0.664, 0.0347, 0.7724], ["O", 0.3748, 0.0801, 0.866], ["Ca", 0.9791, 0.2365, 0.3635], ["Al", 0.6511, 0.8954, 0.675], ["O", 0.6674, 0.9028, 0.795], ["Ca", 0.3772, 0.2719, 0.8418], ["O", 0.4238, 0.0341, 0.6827], ["Al", 0.7091, 0.7962, 0.7705], ["Ca", 0.1523, 0.0532, 0.2822], ["O", 0.2588, 0.2634, 0.619], ["O", 0.6531, 0.0483, 0.4837], ["O", 0.6311, 0.128, 0.576], ["O", 0.8712, 0.5683, 0.8498], ["O", 0.5633, 0.6605, 0.8812], ["Ca", 0.7224, 0.6353, 0.664], ["Ca", 0.6372, 0.0362, 0.3892], ["O", 0.3475, 0.6874, 0.2585], ["O", 0.6627, 0.6563, 0.5841], ["O", 0.4953, 0.1322, 0.5013], ["O", 0.1111, 0.7749, 0.4251], ["O", 0.6925, 0.0397, 0.7074], ["Al", 0.787, 0.1455, 0.8627], ["Ca", 0.0132, 0.309, 0.488], ["O", 0.1996, 0.6396, 0.3622], ["O", 0.3014, 0.243, 0.4092], ["Al", 0.2058, 0.5194, 0.3958], ["Al", 0.556, 0.2257, 0.555], ["Al", 0.2545, 0.9956, 0.8246], ["O", 0.6484, 0.6132, 0.4933], ["O", 0.0884, 0.4802, 0.4406], ["O", 0.7225, 0.5266, 0.7487], ["O", 0.219, 0.8419, 0.8138], ["O", 0.9763, 0.5045, 0.5955], ["O", 0.4948, 0.719, 0.5371], ["Ca", 0.3134, 0.8516, 0.3829], ["Ca", 0.8875, 0.7761, 0.5628], ["Al", 0.487, 0.9934, 0.4724], ["O", 0.0535, 0.6531, 0.2646], ["O", 0.9452, 0.8815, 0.2883], ["Al", 0.3244, 0.7141, 0.6689], ["O", 0.2604, 0.6309, 0.6158], ["O", 0.8434, 0.5278, 0.6659], ["O", 0.9079, 0.7752, 0.4786], ["O", 0.6598, 0.3341, 0.6131], ["O", 0.9252, 0.7686, 0.6396], ["O", 0.1726, 0.214, 0.815], ["O", 0.98, 0.0197, 0.5974], ["Ca", 0.5291, 0.9024, 0.5737], ["O", 0.1729, 0.4099, 0.3477], ["H", 0.2153, 0.9516, 0.1999], ["H", 0.4294, 0.0294, 0.1974], ["H", 0.3805, 0.1257, 0.2507], ["H", 0.366, 0.6797, 0.2251], ["H", 0.5277, 0.6253, 0.9124], ["H", 0.8699, 0.5471, 0.8836], ["H", 0.1046, 0.9822, 0.8796], ["H", 0.5195, 0.4104, 0.9262]]}, "structure_after_r2scan": {"lattice_angstrom": [[12.271, 0.0, 0.0], [-6.135, 10.627, 0.0], [0.0, 0.0, 27.545]], "sites_fractional": [["Mo", 0.1414, 0.7266, 0.0581], ["Te", 0.8007, 0.3951, 0.993], ["Te", 0.8038, 0.3954, 0.1267], ["Mo", 0.2947, 0.0529, 0.0594], ["Te", 0.968, 0.7265, 0.9952], ["Te", 0.9708, 0.7293, 0.1205], ["Mo", 0.1393, 0.2293, 0.0575], ["Te", 0.7993, 0.8933, 0.9935], ["Te", 0.8042, 0.8966, 0.1262], ["Mo", 0.2975, 0.5562, 0.0589], ["Te", 0.9674, 0.2282, 0.9936], ["Te", 0.97, 0.2292, 0.1224], ["Mo", 0.4696, 0.9011, 0.0599], ["Te", 0.1352, 0.5593, 0.9921], ["Te", 0.135, 0.5601, 0.1249], ["Mo", 0.4678, 0.3983, 0.0601], ["Te", 0.1355, 0.061, 0.9919], ["Te", 0.1334, 0.0636, 0.1241], ["Mo", 0.6399, 0.7291, 0.0612], ["Te", 0.3045, 0.3959, 0.9923], ["Te", 0.2999, 0.3936, 0.1251], ["Mo", 0.7994, 0.0581, 0.0591], ["Te", 0.47, 0.7306, 0.997], ["Te", 0.467, 0.7279, 0.1237], ["Mo", 0.6416, 0.2295, 0.0606], ["Te", 0.3035, 0.8944, 0.9923], ["Te", 0.3003, 0.8904, 0.1249], ["Mo", 0.7973, 0.5555, 0.0602], ["Te", 0.4675, 0.2247, 0.9975], ["Te", 0.4668, 0.2259, 0.1233], ["Mo", 0.9682, 0.9002, 0.0581], ["Te", 0.6367, 0.5635, 0.9958], ["Te", 0.6349, 0.5604, 0.1268], ["Mo", 0.9676, 0.3985, 0.0586], ["Te", 0.6365, 0.0641, 0.994], ["Te", 0.638, 0.0621, 0.1261], ["O", 0.5773, 0.6299, 0.7903], ["O", 0.6349, 0.2236, 0.3105], ["O", 0.4714, 0.8501, 0.4356], ["Ca", 0.8293, 0.968, 0.3117], ["Ca", 0.5815, 0.752, 0.4066], ["O", 0.6106, 0.3615, 0.5213], ["O", 0.4742, 0.8943, 0.3227], ["Al", 0.1341, 0.1287, 0.4048], ["Al", 0.6503, 0.7273, 0.5318], ["Ca", 0.1907, 0.0405, 0.5878], ["O", 0.9231, 0.423, 0.313], ["O", 0.4217, 0.1912, 0.5858], ["Al", 0.3591, 0.288, 0.5658], ["O", 0.4907, 0.7788, 0.6592], ["Ca", 0.4696, 0.3047, 0.6556], ["Ca", 0.3485, 0.6883, 0.4843], ["O", 0.1588, 0.6652, 0.5304], ["O", 0.838, 0.7892, 0.8053], ["Al", 0.9182, 0.5566, 0.291], ["O", 0.4591, 0.0574, 0.417], ["Ca", 0.8723, 0.9523, 0.4453], ["O", 0.3816, 0.6952, 0.8198], ["O", 0.7483, 0.9421, 0.3877], ["O", 0.4642, 0.4442, 0.5515], ["O", 0.2511, 0.2033, 0.5211], ["O", 0.7984, 0.3393, 0.7454], ["O", 0.8169, 0.1519, 0.3109], ["Ca", 0.6355, 0.1509, 0.6596], ["O", 0.5508, 0.3803, 0.8943], ["O", 0.3771, 0.2065, 0.2724], ["O", 0.8174, 0.3112, 0.5118], ["Al", 0.2184, 0.3462, 0.7961], ["Ca", 0.6182, 0.0456, 0.2689], ["Ca", 0.725, 0.63, 0.3325], ["O", 0.0789, 0.9763, 0.4322], ["Al", 0.7901, 0.2747, 0.331], ["O", 0.6299, 0.0125, 0.8743], ["Al", 0.8223, 0.4475, 0.6067], ["Ca", 0.2663, 0.3571, 0.4723], ["O", 0.8117, 0.2728, 0.8789], ["O", 0.2757, 0.3579, 0.7339], ["O", 0.8009, 0.5501, 0.5675], ["Ca", 0.6755, 0.5305, 0.8324], ["Al", 0.6364, 0.5058, 0.5436], ["O", 0.562, 0.4308, 0.338], ["Ca", 0.699, 0.8683, 0.8757], ["Ca", 0.4547, 0.5518, 0.7248], ["O", 0.2349, 0.8659, 0.6038], ["O", 0.3512, 0.5445, 0.4254], ["O", 0.725, 0.9309, 0.6174], ["O", 0.1503, 0.4171, 0.5392], ["O", 0.1826, 0.9919, 0.6732], ["Ca", 0.9963, 0.5642, 0.395], ["O", 0.1567, 0.9259, 0.2229], ["O", 0.5314, 0.0269, 0.7777], ["Ca", 0.4478, 0.5728, 0.6027], ["Al", 0.2427, 0.8307, 0.5426], ["O", 0.0575, 0.1939, 0.4393], ["O", 0.2808, 0.5741, 0.7084], ["Al", 0.453, 0.608, 0.8314], ["O", 0.1063, 0.946, 0.8465], ["Ca", 0.0874, 0.2537, 0.5976], ["Al", 0.6549, 0.3412, 0.7573], ["O", 0.7967, 0.2611, 0.3947], ["Ca", 0.0533, 0.6749, 0.644], ["Al", 0.8666, 0.5009, 0.7275], ["O", 0.0041, 0.5922, 0.7596], ["Ca", 0.9782, 0.0295, 0.8155], ["O", 0.8772, 0.1389, 0.5497], ["O", 0.5863, 0.3165, 0.8131], ["Al", 0.5096, 0.7801, 0.2972], ["O", 0.2419, 0.9594, 0.3304], ["O", 0.5258, 0.6691, 0.3331], ["O", 0.7122, 0.7864, 0.7063], ["Al", 0.1714, 0.4112, 0.7129], ["Ca", 0.0326, 0.844, 0.3595], ["Ca", 0.915, 0.1878, 0.7243], ["Ca", 0.4006, 0.4528, 0.354], ["Al", 0.7442, 0.1528, 0.5308], ["Ca", 0.5997, 0.3641, 0.272], ["O", 0.7907, 0.5474, 0.2577], ["Ca", 0.9941, 0.7333, 0.8136], ["O", 0.8103, 0.1424, 0.7972], ["Ca", 0.4343, 0.8917, 0.8436], ["O", 0.3929, 0.8798, 0.5208], ["Al", 0.8449, 0.9929, 0.5729], ["Al", 0.2743, 0.9196, 0.6647], ["Ca", 0.9306, 0.5388, 0.5102], ["Ca", 0.9585, 0.7595, 0.2361], ["O", 0.7885, 0.8757, 0.5261], ["Ca", 0.1574, 0.5417, 0.2897], ["O", 0.0624, 0.1045, 0.3477], ["O", 0.0588, 0.3214, 0.6712], ["Ca", 0.6829, 0.3059, 0.4527], ["Ca", 0.5981, 0.2053, 0.8766], ["O", 0.5426, 0.2352, 0.7176], ["Ca", 0.2174, 0.6703, 0.7693], ["Al", 0.7958, 0.6488, 0.4522], ["Ca", 0.9193, 0.3874, 0.8148], ["O", 0.1027, 0.3867, 0.7751], ["O", 0.441, 0.0176, 0.2284], ["Al", 0.0812, 0.8518, 0.4646], ["Ca", 0.2014, 0.1427, 0.7284], ["O", 0.7808, 0.7383, 0.4069], ["O", 0.8738, 0.0497, 0.8792], ["O", 0.5218, 0.5007, 0.6639], ["O", 0.6474, 0.8782, 0.2651], ["Ca", 0.4253, 0.1592, 0.3518], ["Al", 0.1391, 0.5378, 0.5693], ["O", 0.9951, 0.0636, 0.7342], ["O", 0.2412, 0.7691, 0.6899], ["Ca", 0.962, 0.9299, 0.6737], ["O", 0.1827, 0.9199, 0.5148], ["Al", 0.4485, 0.0793, 0.7414], ["Ca", 0.2757, 0.8525, 0.2696], ["O", 0.3178, 0.0722, 0.7715], ["O", 0.8174, 0.5199, 0.4438], ["O", 0.9157, 0.6404, 0.3419], ["Ca", 0.3346, 0.1132, 0.4716], ["O", 0.3529, 0.4454, 0.8296], ["Al", 0.6696, 0.0173, 0.7713], ["O", 0.3816, 0.0661, 0.8662], ["Ca", 0.0001, 0.254, 0.365], ["Al", 0.6556, 0.8765, 0.6746], ["O", 0.6683, 0.8831, 0.7941], ["Ca", 0.3852, 0.2579, 0.8412], ["O", 0.4294, 0.015, 0.6822], ["Al", 0.7108, 0.7757, 0.7714], ["Ca", 0.1549, 0.0559, 0.2858], ["O", 0.272, 0.2689, 0.6195], ["O", 0.6655, 0.0461, 0.483], ["O", 0.6327, 0.1129, 0.5789], ["O", 0.8715, 0.5468, 0.8524], ["O", 0.5544, 0.6513, 0.8843], ["Ca", 0.7312, 0.6165, 0.6629], ["Ca", 0.645, 0.0422, 0.3889], ["O", 0.3623, 0.6948, 0.2589], ["O", 0.667, 0.6538, 0.5843], ["O", 0.5101, 0.1299, 0.5036], ["O", 0.1209, 0.7732, 0.4229], ["O", 0.6985, 0.0212, 0.7068], ["Al", 0.7918, 0.1268, 0.863], ["Ca", 0.9852, 0.3, 0.4827], ["O", 0.2103, 0.6431, 0.3599], ["O", 0.3002, 0.2263, 0.409], ["Al", 0.2173, 0.5213, 0.3908], ["Al", 0.5675, 0.2236, 0.5577], ["Al", 0.2605, 0.9791, 0.8252], ["O", 0.6688, 0.6188, 0.4932], ["O", 0.0846, 0.4523, 0.429], ["O", 0.7304, 0.5086, 0.7471], ["O", 0.2248, 0.8254, 0.8144], ["O", 0.9837, 0.4929, 0.5901], ["O", 0.507, 0.7201, 0.536], ["Ca", 0.3203, 0.8517, 0.3832], ["Ca", 0.888, 0.77, 0.5663], ["Al", 0.499, 0.9913, 0.4734], ["O", 0.0657, 0.6563, 0.2617], ["O", 0.946, 0.8767, 0.2905], ["Al", 0.3235, 0.6965, 0.6655], ["O", 0.2643, 0.6168, 0.6109], ["O", 0.8626, 0.5135, 0.6656], ["O", 0.9329, 0.747, 0.4891], ["O", 0.6676, 0.3209, 0.6147], ["O", 0.9331, 0.758, 0.642], ["O", 0.1817, 0.1969, 0.8134], ["O", 0.9866, 0.0112, 0.5963], ["Ca", 0.5322, 0.8931, 0.5769], ["O", 0.1958, 0.4168, 0.342], ["H", 0.2283, 0.9767, 0.2027], ["H", 0.447, 0.0689, 0.2011], ["H", 0.3873, 0.1417, 0.2561], ["H", 0.3859, 0.691, 0.2258], ["H", 0.5133, 0.6123, 0.9142], ["H", 0.8617, 0.5146, 0.885], ["H", 0.1113, 0.9731, 0.8797], ["H", 0.5315, 0.4095, 0.9237]]}, "definitions": "The barrier for holes is the channel's valence edge less the insulator's, and that for electrons is the insulator's conduction edge less the channel's. By our own rule, the glass's valence edge passes over one filled level for every 20 anions, which in oxides usually puts it 0.2 to 0.7 eV under the highest, and with nitrogen can put it further. Its conduction edge passes over up to as many empty levels that are spread over fewer than ten atoms.", "run_times": ["r²SCAN and HSE06 on the channel in our DFT code, 2 runs (3 to 12 atoms): 17 to 235 s each on 16 vCPUs (AMD EPYC, Intel Xeon).", "melt, quench and vibrations of the glass with PET-MAD, 6 runs (121 atoms): 2,445 to 3,901 s each on 4 vCPUs (AMD EPYC).", "r²SCAN relaxation of the glass in our DFT code, 6 runs (121 atoms): 90 to 848 s each on 16 vCPUs (AMD EPYC).", "levels of the glass in our DFT code, once with HSE06 and twice with dielectric-dependent PBE0, 6 runs (121 atoms): 281 to 535 s each on 16 vCPUs (AMD EPYC, Intel Xeon).", "melt and quench of the film with PET-MAD, 16 runs (177 atoms): 2,945 to 3,987 s each on 4 vCPUs (AMD EPYC).", "relaxation of the sheet on the film with PET-MAD and D3, 16 runs (213 atoms): 524 to 851 s each on 4 vCPUs (AMD EPYC, Intel Xeon).", "r²SCAN+rVV10 relaxation of the stack in our DFT code, 15 runs (213 atoms): 108 to 261 s each on 16 vCPUs (AMD EPYC, Intel Xeon).", "r²SCAN+rVV10 relaxation of the stack in our DFT code, with no result as it stopped with an error, 2 runs: 230 to 314 s each on 16 vCPUs (AMD EPYC)."]}